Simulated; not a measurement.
{"formula": "Ba2InNbO6", "space_group": "Fm-3m", "property": "point defect", "of": {"defect": "Sn on In's site"}, "method": {"name": "DD-RSH-CAM supercell at one k-point, with the atoms held where r²SCAN left them after a search in PBEsol, and corrected for its size", "program": "VASP 6.6.1, with our DFT code for the band gap and the permittivities, and pydefect 0.10.1 for the correction", "known_error": "Seventeen donors' levels were 0.19 eV from measured ones on average, but the six deeper than 0.1 eV were 0.4 off and the worst 1.7."}, "notes": ["Charges from +1 to −1 were calculated, in a supercell of 60 atoms whose images lie 10.2 Å apart. There, at one mean-value k-point, away from Γ, VASP relaxed ten defect structures with PBEsol, and then, with r²SCAN, the best at each charge that the defect held. A relaxation stops, often at its first step in the second functional, once it is predicted to gain under 4 meV more in the first or 8 meV in the second, and that gain is counted. One that runs out of steps may have up to 50 meV left. The size correction (after Kumagai and Oba) uses a static permittivity of 29.", "VASP then ran DD-RSH-CAM on three of the defect's structures and on the perfect cell, with the atoms held. Those are the states that were stable in r²SCAN or might become so, and the hybrid hasn't tested any other charge. The valence-band top is the perfect cell's highest level, moved by r²SCAN's step from its k-point to the true top, and the gap of 6.3 eV is DD-RSH-CAM's by our DFT code. DD-RSH-CAM's share of exact exchange falls from 100% at short range to 22% at long range, which is the inverse of the crystal's electronic permittivity, and is half way between at 0.3 Å. Where a band edge is made of d levels whose shell isn't full, DD-RSH-CAM's gap can be far too wide: by 1 to 3 eV in the monoxides from MnO to NiO (Liu et al., 2020, J. Phys.: Condens. Matter 32, 015502). In our tests it is 0.7 eV too wide in TiO₂, whose shell is empty, and in LiCoO₂, whose cobalt has no moment, it is 6.5 eV where HSE06 gives 4.2.", "Only the nearest neighbours are listed, so longer bonds may be left out.", "The remaining notes are on the crystal's structure and ground state.", "In a wide-gap oxide of Ti, V, Nb, Ta, Mo or W, the gap in r²SCAN is typically 0 to 15% below the measured edge of absorption, by our tests."], "caution": "Some of these results are doubtful; see the notes after them.", "structure": {"cell": {"a": 8.307}, "sites": [["Ba", "8c", 0.25, 0.25, 0.25], ["In", "4a", 0, 0, 0], ["Nb", "4b", 0.5, 0.5, 0.5], ["O", "24e", 0.2603, 0, 0]], "relaxed_in": "r²SCAN", "starting_structure": "a calculated one from the Materials Project"}, "values": {"host_band_gap_eV": 6.28, "stable_charges": null, "transition_levels": [{"charges": "+1/0", "above_valence_band_eV": null, "below_conduction_band_eV": null}, {"charges": "0/-1", "above_valence_band_eV": null, "below_conduction_band_eV": null}]}, "ground_state": {"method": "r²SCAN", "program": "our DFT code", "energy_above_hull_meV_per_atom": 0, "magnetic_order": "none"}, "notes_on_the_results": {"notes": ["The study in r²SCAN has these doubts. An electron traps itself beside it by 0.69 eV, and in the perfect crystal by 0.55 eV, so the defect hardly binds it, and the energy and levels at a charge of 0 aren't counted. The hybrid ran only on its structures, so a level beside a charge of 0 isn't settled here either.", "As the Fermi level rises through the gap, the defect's charge seems to go from +1 to 0, then −1. (+1/0) isn't settled, and came out 5.04 eV above the valence-band top and 1.24 eV below the conduction-band bottom. (0/−1) isn't settled, and came out 5.49 eV above the valence-band top and 0.79 eV below the conduction-band bottom.", "Counting from the valence-band top, the study from r²SCAN's energies, in HSE06's gap of 5.1 eV, has (+1/0) at 4.43 eV; (0/−1) unsettled at 4.79 eV. That puts (+1/0) 0.69 eV below HSE06's conduction-band bottom. That study's energy at a charge of 0 isn't plain r²SCAN's, whose self-interaction tends to spread a carrier. The trapped electron's energy is taken from its orbital, as calculated in the same structure without that carrier. Not all of that study's levels are settled.", "At a charge of +1, it has 6 O at 2.08 Å, where In had 6 O at 2.16 Å. At a charge of 0, with one unpaired electron and 84% of the atoms' spin on one Nb, it has 6 O at 2.02 to 2.09 Å, where In had 6 O at 2.16 Å. At a charge of −1, it has 6 O at 2.21 to 2.37 Å, where In had 6 O at 2.16 Å.", "With self-interaction taken out, the study in r²SCAN traps an electron 0.69 eV from the conduction-band bottom, at a charge of 0. Methods can differ by half an eV or more on such a carrier, even on one structure."]}, "run_times": {"this_property": ["Our DFT code, r²SCAN DFPT permittivity and Born charges with their ground state (10 atoms, 4×4×4 k-mesh, further k-points of its own for the field's response): 10 s on 4 vCPUs (Intel Xeon 6975P-C).", "Our DFT code, RPA@r²SCAN dielectric matrix at one q-point with its ground state (10 atoms, 4 k-points, 1,286 empty bands, 150 eV screening cutoff): 12 s on 16 vCPUs (AMD EPYC).", "Our DFT code, DD-RSH-CAM single point (10 atoms, 4×4×4 k-mesh): 17 s on 16 vCPUs (AMD EPYC).", "Our DFT code, r²SCAN single point (10 atoms, 4×4×4 k-mesh): 7 s on 4 vCPUs (AMD EPYC).", "Our DFT code, HSE06 single point (10 atoms, 4×4×4 k-mesh): 28 s on 16 vCPUs (AMD EPYC).", "Our DFT code, r²SCAN single point with band energies (10 atoms, 5×5×5 k-mesh, bands at 4 k-points): 13 s on 4 vCPUs (AMD EPYC).", "Our DFT code, r²SCAN DFPT Γ-point phonons, permittivity and Born charges with their ground state (10 atoms, 4×4×4 k-mesh, further k-points of its own for the field's response): 39 s on 4 vCPUs (AMD EPYC).", "pydefect, finite-size charge corrections, 16 runs: 2 to 3 s each on 4 vCPUs (AMD EPYC), summing to 34 s.", "Its runs, timed or not, include those on the perfect crystal, and the semilocal search for the defect's structures."]}}